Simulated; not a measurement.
{"formula": "C16H18O2", "space_group": "C2/c", "property": "orbital make-up of the electronic states", "method": {"name": "r²SCAN+rVV10, with Löwdin's projections of the states", "program": "our DFT code", "known_error": "In our tests on 61 crystals, our DFT code and VASP agreed within 0.05 eV on a centre and 1 point on a share nine times in ten, but another choice of orbitals often changes a share by 10 to 60% of itself, and typically moves a centre by 0.1 eV, or by 0.3 for an early metal's d and 0.7 for a metal's p."}, "notes": ["Our DFT code projects the states on free atoms' orbitals, made orthogonal by Löwdin's method, and our own script averages over energy, so counts and shares are approximate.", "A shell's centre is the mean energy of the middle 80% of its filled states, over all its element's atoms, and its marks are the means around their 10% and 90% points. Its count includes its share of the bonds, so a formally empty shell has one too.", "What a shell has below the lowest energy that is counted, as in the 2s bands of N, O and F, is left out, so its count can be short.", "Energies are from the valence-band top, and states are counted down to −12 eV. A shell may have gaps between its marks, so its centre is a mean and needn't be a level. Weight in a distant band can pull a mark far out, and the centre too.", "The shares of the highest filled and the lowest empty state are means over any states that are degenerate with them. Those within 0.3 eV can differ, since a flatter band nearby can outweigh that state.", "The rest of the states lies in shells that aren't named, such as most elements' outer s, or in no orbital, as between the atoms.", "The remaining notes are on the crystal's structure and ground state.", "In a crystal of molecules, the gap in r²SCAN+rVV10 was typically 35 to 45% narrower than by G₀W₀ in our tests."], "structure": {"cell": {"a": 26.16, "b": 5.361, "c": 9.159, "beta": 97.23}, "sites": [["C", "8f", 0.0258, -0.0082, 0.2222], ["C", "8f", 0.0725, 0.228, 0.0635], ["C", "8f", 0.0745, 0.4372, 0.9734], ["C", "8f", 0.1137, 0.0615, 0.0811], ["C", "8f", 0.1172, 0.4767, 0.9011], ["C", "8f", 0.1561, 0.1048, 1.0062], ["C", "8f", 0.1588, 0.3111, 0.9153], ["C", "8f", 0.2041, 0.3581, 0.8332], ["H", "8f", 0.0298, 0.1827, 0.6623], ["H", "8f", 0.042, 0.4361, 0.4583], ["H", "8f", 0.0569, 0.0024, 0.3137], ["H", "8f", 0.1131, 0.1025, 0.6497], ["H", "8f", 0.1182, 0.361, 0.3308], ["H", "8f", 0.1876, -0.0285, 0.0187], ["H", "8f", 0.1918, 0.377, 0.7149], ["H", "8f", 0.2234, 0.4671, 0.3685], ["H", "8f", 0.2325, 0.2085, 0.8501], ["O", "8f", 0.0285, 0.2007, 0.127]], "relaxed_in": "r²SCAN+rVV10", "starting_structure": "a measured one from the Crystallography Open Database"}, "values": {"filled_shells": {"C 2p": {"electrons_per_atom": 2.8, "centre_eV": -4.87, "lower_mark_eV": -9.1, "upper_mark_eV": -1.2}, "H 1s": {"electrons_per_atom": 0.7, "centre_eV": -5.46, "lower_mark_eV": -9.6, "upper_mark_eV": -2.8}, "O 2p": {"electrons_per_atom": 4.3, "centre_eV": -4.73, "lower_mark_eV": -9.1, "upper_mark_eV": -1.2}}, "shares_within_0.3_eV_of_the_valence_band_top_percent": {"C 2p": 70, "O 2p": 23, "H 1s": 6, "the rest": 1}, "shares_within_0.3_eV_of_the_conduction_band_bottom_percent": {"C 2p": 89, "H 1s": 2, "the rest": 9}, "shares_of_the_highest_filled_state_percent": {"C 2p": 69, "O 2p": 24, "H 1s": 6, "the rest": 1}, "shares_of_the_lowest_empty_state_percent": {"C 2p": 88, "H 1s": 2, "the rest": 10}}, "ground_state": {"method": "r²SCAN+rVV10", "program": "our DFT code", "energy_above_hull_meV_per_atom": 160, "magnetic_order": "none"}, "notes_on_the_results": {"notes": ["The remaining notes are on the crystal's structure and ground state.", "Its volume ends 9% smaller than in the measured structure from which it began. The calculation leaves out thermal and zero-point expansion."]}, "run_times": {"this_property": ["Our DFT code, r²SCAN+rVV10 single point with density of states (72 atoms, 75 k-points, 726-point k-mesh for the density of states): 3.2 min on 16 vCPUs (Intel Xeon)."]}}